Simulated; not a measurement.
{"property": "XPS core-level shifts at a defect", "host": "quartz-type GeO₂", "formula": "GeO2", "space_group": "P3_121", "defect": "P on a site of Ge next to a vacancy of Ge", "symbol": "P_Ge–v_Ge(-1)", "charge": -1, "series": ["Core-level shifts of P in quartz-type GeO₂", "Core-level shifts of the host's atoms around a guest on a site of Ge next to a vacancy of Ge in quartz-type GeO₂"], "method": "Every value is calculated by DFT, and not measured, in the plane-wave PAW program VASP 6.6.1. The cell has 126 sites, on a lattice from r²SCAN in our DFT code, with one mean-value k-point, a cutoff of 410 eV, a finer grid for the density than usual and the PAW files Ge_d_GW, O and P_GW. The start is the lowest state of this charge in an earlier search of many sites, shapes and spins, in r²SCAN and HSE06. Its relaxation is in the meta-GGA r²SCAN, as a closed shell. That state's bonds, charges and core levels are used to choose at most three atoms, within 5.5 Å of the defect. On that structure, r²SCAN, the screened hybrid HSE06 and the GGA PBEsol give each one's binding energy as the difference of two total energies (ΔSCF), without and with a whole core hole. Its electron leaves the cell, the valence electrons relax, and the atoms and the other core electrons are held. The hole has no spin, and there is no spin–orbit coupling. Such an energy holds a constant of the PAW file, so only its shift is given, from a reference in the same supercell. Our own code aligns each cell with the perfect one by its far atoms' core levels, and takes out the potential of a charged defect's images, as Kumagai and Oba's point charges (Phys. Rev. B 89, 195205) in the crystal's calculated static permittivity. Bader charges are from critic2, with the smooth valence density summed in the whole density's basins, so they can differ from all-electron ones. The warm-ups start from neutral atoms' density, which in a charged cell draws a harmless warning from VASP's mixer (BRMIX).", "definitions": "A positive shift is to a higher binding energy. It's that between two peaks of one sample, with one Fermi level, in the limit of few defects. A defect that moves the Fermi level also moves all the peaks together, which isn't counted. A charged defect's own potential is counted, with no screening by free carriers or by a nearby defect of the other sign. The initial-state part is from the Kohn–Sham core level in the ground state, and the screening part is the rest, which is negative where the electrons screen the hole better than at the reference. The final state is the one that an SCF with a closed shell reached, and there are no satellites, widths or intensities. Few atoms lie beside a dilute defect, so a shift doesn't show that its peak could be seen. A small v is a vacancy.", "lab_check": "This method missed its lab check, whose mark was a mean miss of 25%. On 36 shifts of a host's atom with one or two known bonds changed, r²SCAN's mean miss was 0.63 eV, or 56% of the measured shifts' mean size (59% in HSE06 and 52% in PBEsol). Of the 34 that were measured at 0.3 eV or more, it gave 33 the right sign and 1 almost no shift, but it gave the smaller shift of Si–H in silicon the wrong sign. All are lines of O, C, Si, Ge or As, so no metal's line was checked, and none was measured at a lone defect in a bulk crystal. They are of the same bond at a surface, at an interface or in a film, where its strain, screening and charge differ. Our shift was too large in 13 of the 14 where our defect was charged (mostly O–H), and too small in 15 of the 22 where it was neutral. On 6 shifts between two forms of a guest, mostly in heavily doped or implanted samples, r²SCAN's mean miss was 2.55 eV (89%), with every sign right. Most of that miss is from two shifts in SiO₂ between forms of opposite charge, which it made about 2.5 times too large.", "known_error": "In our tests in r²SCAN, a cell about twice as large moved 35 shifts at 16 charged defects by a mean 0.02 eV (1.5% of their mean size) and at most 0.08, and 12 shifts at 6 neutral ones by a mean 0.04 eV (6%) and at most 0.15, at a deep defect in silicon. A cutoff of 600 eV with harder PAW files for the light elements moved 20 shifts by a mean 0.01 eV (0.7%). Like atoms' core levels in the perfect cells differ by up to 0.04 eV, and mostly by under 0.01, so a shift of under 0.1 eV means little. Searching 61 defects again, with three times the random moves, found a lower state at 7 of their 183 stable charges (4%).", "notes": ["In our tests on a few gas molecules, the frozen core of this PAW file for P made P 2p shifts about 8% larger than all-electron ΔSCF's in PySCF."], "lines": [{"line": "P 2p", "atom": "P2", "which": "the defect's own P", "neighbours_in_r²SCAN": "4 O at 1.47 to 1.60 Å", "Bader_charge_in_r²SCAN_e": 3.75, "against": "the line of P_Ge(+1) in the same crystal", "shift_eV": {"r²SCAN": -2.84, "HSE06": -2.88, "PBEsol": -2.76}, "agreement_between_methods": "The three methods agree on the sign. They span 0.12 eV, or 4% of their mean size.", "parts_in_r²SCAN_eV": {"initial_state": -2.87, "screening": 0.03}, "alignment_and_images_included_in_r²SCAN_eV": -1.16, "reference_sites_in_r²SCAN": [{"neighbours": "4 O at 1.54 to 1.55 Å", "Bader_charge_e": 3.82}]}, {"line": "O 1s", "atom": "O3", "which": "the O whose bonds the defect changes most, or one of several such, which is on or near a site of its own, 1.5 Å from the nearest part of the defect", "neighbours_in_r²SCAN": "1 P at 1.47 Å", "Bader_charge_in_r²SCAN_e": -1.48, "against": "the line of O in the perfect crystal", "shift_eV": {"r²SCAN": -2.02, "HSE06": -2.08, "PBEsol": -2.01}, "agreement_between_methods": "The three methods agree on the sign. They span 0.07 eV, or 3% of their mean size.", "parts_in_r²SCAN_eV": {"initial_state": -2.56, "screening": 0.54}, "alignment_and_images_included_in_r²SCAN_eV": -0.6, "reference_sites_in_r²SCAN": [{"neighbours": "2 Ge at 1.75 to 1.76 Å", "Bader_charge_e": -1.26}]}, {"line": "Ge 2p", "atom": "Ge17", "which": "the Ge whose bonds the defect changes most, or one of several such, which is on or near a site of its own, 3.1 Å from the nearest part of the defect", "neighbours_in_r²SCAN": "5 O at 1.77 to 1.94 Å", "Bader_charge_in_r²SCAN_e": 2.56, "against": "the line of Ge in the perfect crystal", "shift_eV": {"r²SCAN": -0.67, "HSE06": -0.68, "PBEsol": -0.69}, "agreement_between_methods": "The three methods agree on the sign. They span 0.02 eV, or 3% of their mean size.", "parts_in_r²SCAN_eV": {"initial_state": -0.59, "screening": -0.08}, "alignment_and_images_included_in_r²SCAN_eV": -0.57, "reference_sites_in_r²SCAN": [{"neighbours": "4 O at 1.75 to 1.76 Å", "Bader_charge_e": 2.52}]}], "structure_in_r²SCAN": {"shape": "One O lies between the sites, with 1 O at 1.48 Å and 1 Ge at 1.81 Å. One P lies on a 4-fold site of Ge, with 4 O at 1.47 to 1.60 Å. A 4-fold site of Ge is empty, 1.21 Å from the O and 3.12 Å from the P. A 2-fold site of O is empty, 1.42 Å from the O and 4.30 Å from the P. The two empty sites are 1.74 Å apart. Those two atoms are 4.05 Å apart. Of the host's other atoms, these have drawn together: Ge–O from 3.42 to 1.94 Å.", "largest_force_eV_per_Å": 0.04, "triplet_above_the_closed_shell_at_this_structure_and_k_point_eV": 3.04, "nearest_and_most_shifted_atoms": {"columns": "atom, x, y and z (Å from the defect's middle), Bader charge (e), and initial-state shift (eV; Ge 2p, O 1s and P 2p) from its own site in the perfect crystal, or for one of the defect's own atoms from its reference", "rows": ["O1 -0.607 -0.060 1.185 -0.57 +0.67", "P2 2.097 -0.655 -1.775 +3.75 -2.87", "O3 1.482 0.057 -0.650 -1.48 -2.56", "O4 -1.034 -1.438 1.498 -0.62 +0.89", "O5 1.548 -2.040 -2.249 -1.42 -0.64", "O6 2.053 0.145 -3.160 -1.43 -0.20", "O7 3.638 -0.969 -1.459 -1.42 -0.15", "Ge8 -1.725 1.099 2.015 +2.49 -0.36", "O9 -2.552 2.292 1.059 -1.30 -0.54", "O10 -0.979 -1.611 -1.930 -1.23 -1.71", "Ge11 0.289 -2.615 1.876 +2.48 -0.23", "O12 1.960 0.188 2.391 -1.26 -0.61", "O13 -0.797 1.867 3.301 -1.27 -0.46", "O14 -3.088 0.210 2.652 -1.25 -0.56", "Ge15 4.534 -0.415 -0.017 +2.53 -0.16", "Ge16 2.968 1.546 -3.709 +2.52 -0.14", "Ge17 0.118 -2.400 -3.327 +2.56 -0.59", "Ge18 -2.622 -1.080 -2.033 +2.48 -0.82", "O19 1.304 -2.966 -4.738 -1.25 -1.46", "O20 -0.756 -1.374 -4.473 -1.28 -0.96", "O21 -0.594 -4.024 -3.160 -1.26 -0.81", "O22 -3.622 -2.478 -2.453 -1.28 -0.80"]}, "references": {"P_Ge(+1)": "One P lies on a 4-fold site of Ge, with 4 O at 1.54 to 1.55 Å."}, "primitive_cell_Å": ["4.9873 0.0000 0.0000", "-2.4936 4.3191 0.0000", "0.0000 0.0000 5.6746"], "supercell_matrix": [[0, 1, -2], [2, -1, 0], [-3, -2, 0]], "nearest_image_Å": 12.4}, "run_times": ["r²SCAN relaxation in VASP, with core levels and a triplet's single point, 2 runs (125 to 126 atoms): 945 to 2,904 s each on 16 vCPUs (AMD EPYC, Intel Xeon).", "r²SCAN relaxation of the perfect cell in VASP, with core levels (126 atoms): 855 s on 16 vCPUs (AMD EPYC).", "r²SCAN single point in VASP, and its Bader charges in critic2, 3 runs (125 to 126 atoms): 424 to 512 s each on 16 vCPUs (AMD EPYC, Intel Xeon).", "r²SCAN single points without a core hole and with each, in VASP, from a semilocal warm-up, 4 runs (125 to 126 atoms): 513 to 1,476 s each on 16 vCPUs (AMD EPYC, Intel Xeon).", "HSE06 single point without a core hole, in VASP, from a semilocal warm-up, 3 runs (125 to 126 atoms): 1,327 to 1,956 s each on 16 vCPUs (AMD EPYC, Intel Xeon).", "HSE06 single point with a core hole, in VASP, from a semilocal warm-up, 6 runs (125 to 126 atoms): 1,002 to 2,006 s each on 16 vCPUs (AMD EPYC, Intel Xeon).", "PBEsol single points without a core hole and with each, in VASP, from a semilocal warm-up, 4 runs (125 to 126 atoms): 282 to 1,069 s each on 16 vCPUs (AMD EPYC, Intel Xeon).", "PBEsol single point without a core hole, in VASP, from a semilocal warm-up (126 atoms): 123 s on 16 vCPUs (AMD EPYC)."]}